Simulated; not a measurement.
{"series": "CH4* → CH3* + H* on Ru(10-15)", "what_changes": "the layer that covers the face", "about": "These values are gathered from the members' own records, and the series may have further members that aren't given here. A pair of members is compared in the methods that have both. The methods disagree on it if two put it in opposite orders, each by more than any stated margin, and it's otherwise too close to tell if one is within that margin. Signs are counted likewise. A percentage is null where the mean size is within the margin. Agreement between methods doesn't show that they're right.", "quantities": [{"quantity": "the top above the free molecule, in eV", "methods_and_checks": ["Plane-wave PAW DFT. rev-vdW-DF2 made the structures and vibrations, from starts that learned potentials proposed, and r²SCAN+rVV10, optB88-vdW and RPBE are single points on those structures. optB88-vdW is close kin to rev-vdW-DF2, so their agreement shows little. RPBE has no dispersion, so it binds large fragments too weakly, to the slab and to each other. A star marks what is adsorbed. Energies are electronic, with no zero-point energy unless they say so. PET-MAD ran with D3 dispersion. A covered cell keeps its whole layer, and no barrier to getting through that is counted. Against 15 barriers of small molecules on Ru, Rh, Ir and NiAl, derived from measurements (three are those of functionals that match molecular beams, one of them RPBE), the mean absolute error was 0.41 eV (46% of the mean size) in rev-vdW-DF2, 0.50 (55%) in r²SCAN+rVV10, 0.35 (39%) in optB88-vdW and 0.16 (18%) in RPBE. On average rev-vdW-DF2 put the 7 from the gas 0.56 eV (77%) too low, the 5 splittings on the surface 0.29 eV (31%) too low and the 3 recombinations 0.28 eV (22%) too high. In rev-vdW-DF2, 29 differences between them of over 0.2 eV (0.87 on average) were 58% off, and 86% had the right sign. So rev-vdW-DF2 missed our pass mark (0.2 eV and 25%, with differences under 50% off and 85% right in sign). RPBE met it. Trends between faces are barely tested. No measured case had a halogen, a precursor or a large ligand, or was on Mo or a silicide. That check is of clean faces. Among spectators only two values were checked, water's binding among O on Ru and CO's barrier to burning among O on Rh (with 0.44 of a layer, against the measured 0.5), and the mean absolute error was 0.18 eV (20% of the mean size) in rev-vdW-DF2, 0.33 (37%) in r²SCAN+rVV10, 0.18 (21%) in optB88-vdW and 0.27 (30%) in RPBE. These are too few for a pass."], "members": [{"member": "none", "rev-vdW-DF2": 0.2, "r²SCAN+rVV10": 0.09, "optB88-vdW": 0.27, "RPBE": 0.75}, {"member": "CH3*, 10 in the cell, or 7.4 a nm²", "rev-vdW-DF2": 0.83, "r²SCAN+rVV10": 0.8, "optB88-vdW": 0.83, "RPBE": 1.66}], "agreement": {"margin": 0.05, "all methods but RPBE": {"on_each_member's_sign": {"agree": 2, "disagree": 0}, "on_each_pair's_order": {"agree": 1, "disagree": 0}}, "all methods": {"on_each_member's_sign": {"agree": 2, "disagree": 0}, "on_each_pair's_order": {"agree": 1, "disagree": 0}}, "r²SCAN+rVV10 against rev-vdW-DF2": {"on_each_member's_sign": {"agree": 2, "disagree": 0}, "on_each_pair's_order": {"agree": 1, "disagree": 0}, "mean_difference": -0.07, "mean_absolute_difference_as_percent_of_the_mean_size": 13.6, "mean_absolute_difference_in_changes_between_members_as_percent_of_their_mean_size": 12.7}, "optB88-vdW against rev-vdW-DF2": {"on_each_member's_sign": {"agree": 2, "disagree": 0}, "on_each_pair's_order": {"agree": 1, "disagree": 0}, "mean_difference": 0.035, "mean_absolute_difference_as_percent_of_the_mean_size": 6.8, "mean_absolute_difference_in_changes_between_members_as_percent_of_their_mean_size": 11.1}, "RPBE against rev-vdW-DF2": {"on_each_member's_sign": {"agree": 2, "disagree": 0}, "on_each_pair's_order": {"agree": 1, "disagree": 0}, "mean_difference": 0.69, "mean_absolute_difference_as_percent_of_the_mean_size": 134.0, "mean_absolute_difference_in_changes_between_members_as_percent_of_their_mean_size": 44.4}}}]}